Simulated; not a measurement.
{"formula": "FeSbTe", "space_group": "Pmn2_1", "property": "magnetocrystalline anisotropy and orbital moments", "method": {"name": "r²SCAN with spin–orbit coupling, in the projected form, by second variation, summed by tetrahedra, without the spins' canting", "program": "dft", "known_error": "On 20 ferromagnetic metals in our tests, given their measured structures and orders, it had the measured easy direction for 16 and the anisotropy constant within a factor of two for 10, but another order can reverse its sign. r²SCAN has no unique form for spins that can tilt. On 60 random magnets with small cells, in the DFT code but with smearing, older PAW data and coarser k-meshes, the spin–orbit part in its multicollinear form, which we trust less, differed from the projected form's by a median of 21%, and had the other sign for 6."}, "notes": ["These values belong to the calculated collinear order, which may well not be the real one, and another order would have others.", "The anisotropy is for 0 K, and includes the dipolar energy. We haven't tested the orbital moments against measurements.", "The remaining notes are on the crystal's structure and ground state.", "r²SCAN can give a metal moments that are too large, or that the real one lacks, and can choose the wrong order."], "caution": "The crystal's structure or ground state is in some doubt; see the notes after the results.", "structure": {"cell": {"a": 3.662, "b": 5.467, "c": 6.401}, "sites": [["Fe", "2a", 0, 0.2468, 0], ["Sb", "2a", 0, 0.4616, 0.3538], ["Te", "2a", 0, 0.048, 0.637]], "relaxed_in": "r²SCAN", "starting_structure": "a calculated one from the Alexandria database"}, "values": {"anisotropy_constant_MJ_per_m3": 0.45, "anisotropy_energy_meV_per_magnetic_atom": 0.18, "easy_axis": "c", "hard_axis": "a", "direction_is_clear_of_the_k_point_error": true, "orbital_moments_μB": {"spins along c": {"Fe": 0.067, "Te": -0.003}, "spins along b": {"Fe": 0.08, "Te": 0.0}}}, "ground_state": {"method": "r²SCAN", "program": "dft", "energy_above_hull_meV_per_atom": 80, "magnetic_order": "antiferromagnetic"}, "notes_on_the_results": {"notes": ["In the calculated order, spins are parallel out to 3.66 Å, and opposed in all of the Fe–Fe pairs at 4.57 Å and in all at 4.61 Å. The real crystal's pattern can be another.", "Spin–orbit coupling is added to the collinear state by second variation. In r²SCAN the spin moments within atomic spheres are Fe ±1.50 μB.", "The easiest direction is c. Spins along b cost 0.181 meV per magnetic atom more, and along a, the hardest, 0.517. The barrier between the first two is K = 0.45 MJ/m³, to within about 0.06 from the k-points and how they are summed.", "In meV per magnetic atom, the energy along b less that along c is made of +0.132 from spin–orbit coupling in second variation with smearing, +0.052 from removing the smearing and −0.003 from the dipolar fields between the atoms (without a sample's shape). Half the change in each element's spin–orbit energy is Fe −0.008, Sb +0.032, Te +0.076. That splits what two elements cause together equally between them, and would add up to the first part if second order were exact.", "Orbital moments are means over a site's atoms, projected on orthogonalised (Löwdin) atomic orbitals, in second variation, and positive where parallel to the atom's spin.", "The dipolar part is summed over the spin density of the run without spin–orbit coupling. It leaves out each atom's field on itself, taking an atom to be all the points that lie nearest to it.", "In its projected form, r²SCAN sees the spin density only along the direction that is being tested, so a tilt of the spins away from that direction has no exchange field. Symmetry lets the spins cant when they lie along some of these directions. The projected form leaves out the energy of that canting, which can exceed the whole anisotropy, and reverse its sign.", "The finest k-mesh has 9,450 points. The directions' energies are summed on it by tetrahedra, which have no smearing but converge more slowly with the k-mesh. The density, the spin and orbital moments and the elements' shares have a Gaussian smearing of 0.1 eV. The PAW data and the cutoff, of 561 eV, are the defaults of the DFT code.", "The remaining notes are on the crystal's structure and ground state.", "The ground state's bands, in r²SCAN, touch or overlap only slightly, and that functional can close a real gap."]}, "run_times": {"this_property": ["r²SCAN single point (6 atoms, 350 k-points, spin-polarised): 31 s on 8 vCPUs (Intel Xeon).", "NumPy and SciPy, dipolar sum over the spin density: 2 s on 8 vCPUs (Intel Xeon).", "r²SCAN single point with force-theorem magnetic anisotropy, continued from the converged state, 2 runs (6 atoms, 350 k-points, spin-polarised): 4.2 min (2,800-point k-mesh for the non-self-consistent bands) and 10 min (9,450-point k-mesh for the non-self-consistent bands) on 8 vCPUs (Intel Xeon).", "Together these used 2.0 vCPU-hours."]}}